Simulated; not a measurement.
{"formula": "YbPd2Sn", "space_group": "Fm-3m", "property": "relaxed structure and formation energy", "method": {"name": "r²SCAN", "program": "our DFT code", "known_error": "On alloys and other crystals with few anions or none in our tests, it missed measured formation enthalpies by 0.05 eV per atom and volumes by 1.5% on average."}, "notes": ["A learned potential took the relaxation's first steps, and DFT finished it. No distortion of lower symmetry was looked for, except any that an order of spins or orbitals brings, so the crystal may be unstable against one.", "The hull is built from a list of measured and predicted phases of these elements, in the same method. Most of those were relaxed by a learned potential and then loosely by DFT, which in a few left the potential's cell as it was.", "In our tests the cohesive energies of 22 transition metals missed by 0.4 eV per atom on average, and a compound carries its elements' errors in proportion.", "The states at the Fermi level are averaged over about 0.1 eV.", "A real form can lie above another if it is made at high pressure or temperature. DFT can also misrank two forms, as r²SCAN puts rutile above anatase, and hcp Co above bcc.", "r²SCAN binds trivalent Yb too weakly, by about 0.6 eV for each Yb atom beyond its usual error, and divalent YbCl₂ by 0.4, in our tests against measurement. It also puts Yb's filled 4f levels too high, which narrows the gap of a compound of divalent Yb or closes it. r²SCAN puts grey tin, the reference for Sn, about 0.1 eV per atom too far below white tin, the metal (against the real difference in Mehl et al., arXiv:2010.07168). So a metal's formation energy can be about 0.1 eV too high for each Sn atom, as our fit to measured intermetallics also finds, with a wide scatter. That changes its energy above the hull only where elemental Sn is a competing phase.", "r²SCAN can give a metal moments that are too large, or that the real one lacks, and can choose the wrong order."], "caution": "Some of these results are doubtful; see the notes after them.", "structure": {"cell": {"a": 6.716}, "sites": [["Yb", "4a", 0, 0, 0], ["Pd", "8c", 0.25, 0.25, 0.25], ["Sn", "4b", 0.5, 0.5, 0.5]], "relaxed_in": "r²SCAN", "before_relaxation": {"source": "a measured one from the Crystallography Open Database", "space_group": "Fm-3m", "cell": {"a": 6.555}, "sites": [["Yb", "4a", 0, 0, 0], ["Pd", "8c", 0.25, 0.25, 0.25], ["Sn", "4b", 0.5, 0.5, 0.5]]}}, "values": {"formation_energy_eV_per_atom": -0.797, "energy_above_hull_meV_per_atom": 17, "cohesive_energy_eV_per_atom": 4.17, "band_gap_eV": 0.0, "states_at_fermi_level_per_eV_per_atom": 1.55, "unenhanced_sommerfeld_coefficient_mJ_per_K2_per_mol_of_atoms": 3.66, "density_g_per_cm3": 11.07, "volume_Å3_per_atom": 18.93, "magnetic_order": "ferromagnetic", "kind_of_order_is_decided_in_this_method": false, "net_moment_μB_per_formula_unit": 0.41, "formation_energy_with_spin_orbit_eV_per_atom": -0.812, "band_gap_with_spin_orbit_eV": 0.0, "states_at_fermi_level_with_spin_orbit_per_eV_per_atom": 1.73, "dimensions_of_bonding": 3, "is_polar": false, "nearest_neighbours_Å": {"Pd–Sn": 2.91, "Yb–Pd": 2.91}, "neighbours": {"Yb": "8 Pd at 2.91 Å and 6 Sn at 3.36 Å", "Pd": "4 Yb at 2.91 Å, 4 Sn at 2.91 Å and 6 Pd at 3.36 Å", "Sn": "8 Pd at 2.91 Å and 6 Yb at 3.36 Å"}, "lowest_mixture_of_other_formulas": [{"formula": "YbPdSn", "space_group": "Pnma", "share_of_atoms": 0.375, "formation_energy_eV_per_atom": -0.894, "structure_is_from": "the Materials Project"}, {"formula": "YbPd3Sn2", "space_group": "P6_3/mmc", "share_of_atoms": 0.321, "formation_energy_eV_per_atom": -0.719, "structure_is_by_analogy": true}, {"formula": "Yb4Pd12Sn", "space_group": "Im-3m", "share_of_atoms": 0.304, "formation_energy_eV_per_atom": -0.756, "structure_is_by_analogy": true}], "energy_above_that_mixture_meV_per_atom": -1}, "measured": ["Measured at an unlisted temperature: a = 6.555 Å (Journal de Physique (Paris), Colloque. 49, 387, 1988; COD 1538256). The relaxed volume is 7.5% larger.", "The measured magnetic order is antiferromagnetic, k = (0, 0, 1), by neutron diffraction, on a polycrystal, at low temperature (quoted by Amato et al., arXiv:cond-mat/0205617, 2002).", "The measured ordered moment of its Yb atoms is 1.4 μB, at a low temperature, by neutron diffraction, on a polycrystal (quoted by Amato et al., arXiv:cond-mat/0205617, 2002). In Yb the orbital moment adds to the spin and is the larger, so the measured moment can't be compared with a calculated spin, and any nearness of the two is chance.", "The measured Néel temperature is 0.28 K, by neutron diffraction, on a polycrystal (quoted by Amato et al., arXiv:cond-mat/0205617, 2002).", "The measured superconducting critical temperature is 2.4 K, by ac magnetic susceptibility, on a polycrystal (Cumberlidge et al., arXiv:cond-mat/0605429, 2006).", "A real order can be non-collinear, or repeat over a longer distance than any of the few arrangements that are calculated.", "An ordered moment that is measured by neutrons includes the orbital part, and in an antiferromagnet is lowered by zero-point fluctuations of the spins, while a calculated one is the spin within a sphere.", "Measured: volume 17.60 Å³/atom (diffraction)."], "notes_on_the_results": {"notes": ["The values with spin–orbit coupling rest on a further run, with no atom moved and the spins started along c. All the others leave it out. In our tests on six compounds, our DFT code and VASP differed by 0.01 eV per atom on average in the coupling's effect on the formation energy. The coupling's change in the states at the Fermi level is so large that it may come from a sharp peak in the density of states, and is then unreliable.", "Its volume ends 8% larger than in the measured structure from which it began, which is beyond the usual error.", "The formation energy is relative to fcc Yb, fcc Pd (ferromagnetic in r²SCAN, unlike the real metal; the moments lower it by about 10 meV per atom) and grey Sn.", "The crystal lies 17 meV per atom above another structure of this formula, one built by analogy with a form of HoPd₂Sn, in space group P6_3/mmc. That structure has a formation energy of −0.813 eV per atom and 20.2 Å³ per atom, and is listed with 8 atoms in its primitive cell. On its own mesh of k-points, that structure's gap is zero in r²SCAN.", "The relaxed crystal is itself among the listed phases, one from the Materials Project, and the Materials Project or the COD lists a sample in its space group.", "The magnetic order is undecided, since the lowest states are too close to rank with confidence."]}, "run_times": {"relaxation_and_ground_state": ["Our DFT code, r²SCAN single point, 6 runs: from 4 s (4 atoms, 8×8×8 k-mesh, light settings) to 4.0 min (8 atoms, 256 k-points, spin-polarised, light settings) on 4 vCPUs (AMD EPYC), summing to 8.8 min.", "Our DFT code, r²SCAN single point (8 atoms, 1,372 k-points, spin-polarised): 41 s on 16 vCPUs (AMD EPYC).", "Our DFT code, r²SCAN relaxation (4 atoms, 8×8×8 k-mesh, spin-polarised, 6 steps): 93 s on 4 vCPUs (AMD EPYC).", "Our DFT code, r²SCAN relaxation (4 atoms, 14×14×14 k-mesh, spin-polarised, 4 steps): 53 s on 16 vCPUs (AMD EPYC).", "Our DFT code, r²SCAN single point with band energies (4 atoms, 14×14×14 k-mesh, bands at 108 k-points, spin-polarised): 81 s on 4 vCPUs (AMD EPYC).", "Our DFT code, r²SCAN single point with density of states (4 atoms, 12×12×12 k-mesh, spin-polarised): 61 s on 4 vCPUs (AMD EPYC).", "Our DFT code, r²SCAN+SOC single point with density of states (4 atoms, 12×12×12 k-mesh): 2.5 min on 16 vCPUs (AMD EPYC).", "Together these used 1.9 vCPU-hours."]}}